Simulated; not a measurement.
{"formula": "Sc3ZrN3", "space_group": "I-43m", "property": "electric field gradients and quadrupole couplings", "method": {"name": "r²SCAN", "program": "dft", "known_error": "In our tests on 74 crystals, 83 quadrupole couplings of various elements lay typically 10% from the measured ones, and within 25% four times in five, though small ones can be far off."}, "notes": ["The gradients are for atoms at rest. Vzz is the tensor's principal value of largest size. A coupling is the size of eQVzz/h, for the isotope's tabulated quadrupole moment Q (Stone, IAEA, INDC(NDS)-0833, 2021)."], "caution": "Some of these results are doubtful; see the notes after them.", "values": {"sites": {"Sc": {"Vzz_1e21_V_per_m2": 1.6, "asymmetry": 0.14, "Vzz_axis": "along ⟨100⟩ (towards a neighbouring N)", "isotope": "45Sc", "quadrupole_coupling_size_MHz": 8.5, "highest_NQR_line_MHz": 1.82}, "Zr": {"Vzz_1e21_V_per_m2": -4.53, "asymmetry": 0.0, "isotope": "91Zr", "quadrupole_coupling_size_MHz": 19.3, "highest_NQR_line_MHz": 5.79}, "N": {"Vzz_1e21_V_per_m2": -0.93, "asymmetry": 0.23, "isotope": "14N", "quadrupole_coupling_size_MHz": 0.458, "highest_NQR_line_MHz": 0.37}}}, "structure": {"cell": {"a": 9.076}, "sites": [["Sc", "24g", 0.1254, 0.1254, 0.3859], ["Zr", "8c", 0.3688, 0.3688, 0.3688], ["N", "24g", 0.1253, 0.1253, 0.6272]], "relaxed_in": "r²SCAN", "starting_structure": "a calculated one from the Alexandria database"}, "ground_state": {"method": "r²SCAN", "program": "dft", "energy_above_hull_meV_per_atom": 51, "magnetic_order": "none"}, "notes_on_the_results": {"notes": ["Among the atoms of Sc, Vzz lies along 12 different directions.", "At Zr and N, a coarser mesh of k-points may change the gradient by up to a quarter, or by 0.04 × 10²¹ V/m² where it is small."]}, "run_times": {"this_property": ["r²SCAN single point with electric field gradients (28 atoms, 7×7×7 k-mesh): 20 s on 16 vCPUs (AMD EPYC).", "r²SCAN single point with electric field gradients (28 atoms, 6×6×6 k-mesh): 26 s on 4 vCPUs (AMD EPYC).", "Together these used 7.1 vCPU-minutes."]}}